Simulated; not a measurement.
{"formula": "Cd3BeSe4", "space_group": "P-43m", "property": "point defect", "of": {"defect": "N on Se's site"}, "method": {"name": "HSE06 supercell at one k-point, with the atoms held where r²SCAN+rVV10 left them after a search in PBEsol, and corrected for its size", "program": "VASP 6.6.1, with our DFT code for the band gap and the permittivities, and pydefect 0.10.1 for the correction", "known_error": "Only two deep acceptors' levels were checked, which were 0.06 and 0.13 eV deeper than measured; it binds localised holes less deeply than our study in r²SCAN, by up to 2 eV in the widest gaps."}, "notes": ["Charges from +3 to −1 were calculated, in a supercell of 48 atoms whose images lie 10.1 Å apart. There, at one mean-value k-point, away from Γ, VASP relaxed 15 defect structures with PBEsol, and then, with r²SCAN+rVV10, the best at each charge that the defect held. A relaxation stops, often at its first step in the second functional, once it is predicted to gain under 4 meV more in the first or 8 meV in the second, and that gain is counted. One that runs out of steps may have up to 50 meV left. The size correction (after Kumagai and Oba) uses a static permittivity of 9.6.", "Only the nearest neighbours are listed, so longer bonds may be left out.", "The remaining notes are on the crystal's structure and ground state.", "The gap in r²SCAN+rVV10 is typically 20 to 30% too narrow, by our tests."], "caution": "Some of these results are doubtful; see the notes after them.", "values": {"host_band_gap_eV": 2.12, "stable_charges": [1, -1], "further_charges_may_be_stable": true, "transition_levels": [{"charges": "+1/-1", "above_valence_band_eV": 0.33, "below_conduction_band_eV": 1.79}]}, "structure": {"cell": {"a": 5.855}, "sites": [["Cd", "3c", 0, 0.5, 0.5], ["Be", "1a", 0, 0, 0], ["Se", "4e", 0.2238, 0.2238, 0.2238]], "relaxed_in": "r²SCAN+rVV10", "starting_structure": "a calculated one from the Alexandria database"}, "ground_state": {"method": "r²SCAN+rVV10", "program": "our DFT code", "energy_above_hull_meV_per_atom": 37, "magnetic_order": "none"}, "notes_on_the_results": {"notes": ["VASP then ran HSE06 on four of the defect's structures and on the perfect cell, with the atoms held. Those are the states that were stable in r²SCAN or might become so, and the hybrid hasn't tested any other charge. The valence-band top is the perfect cell's highest level, moved by r²SCAN's step from its k-point to the true top, and the gap of 2.1 eV is HSE06's by our DFT code.", "As the Fermi level rises through the gap, the defect's charge goes from +1 to −1. (+1/−1) lies 0.33 eV above the valence-band top and 1.79 eV below the conduction-band bottom. It takes more than one electron at once (negative U), and there the charge 0 lies 0.13 eV higher.", "Counting from the valence-band top, the study from r²SCAN+rVV10's energies, in the same gap, has (0/−1) at 0.26 eV. That study's energy at a charge of 0 isn't plain r²SCAN's, whose self-interaction tends to spread a carrier. The trapped hole's energy is taken from its orbital, as calculated in the same structure without that carrier.", "At a charge of −1, it has 1 Be at 1.62 Å and 3 Cd at 2.20 Å, where Se had 1 Be at 2.27 Å and 3 Cd at 2.64 Å. At a charge of +1, it has 1 Be at 1.64 Å, 1 Se at 1.98 Å and 2 Cd at 2.29 Å, where Se had 1 Be at 2.27 Å and 3 Cd at 2.64 Å (of which 1 Cd is now 4.23 Å away), and lies 1.1 Å off the site, and one Se atom has moved 0.7 Å towards the defect's site.", "No starting structure put a second hole into the first one's distortion, so a state with two may lie lower than any here, which would deepen its level or add one."]}, "run_times": {"this_property": ["Our DFT code, r²SCAN single point, 2 runs (8 atoms): 6 s (54 k-points) and 11 s (256 k-points) on 4 vCPUs (AMD EPYC).", "Our DFT code, r²SCAN single point with band energies, 2 runs (8 atoms, 54 k-points): 7 s (bands at 6 k-points) and 8 s (bands at 19 k-points) on 4 vCPUs (AMD EPYC).", "Our DFT code, HSE06 single point with band energies (8 atoms, 54 k-points, bands at 1 k-point): 24 s on 16 vCPUs (AMD EPYC).", "Our DFT code, r²SCAN single point with band energies (8 atoms, 5×5×5 k-mesh, bands at 4 k-points): 7 s on 4 vCPUs (AMD EPYC).", "Our DFT code, r²SCAN DFPT Γ-point phonons, permittivity and Born charges with their ground state (8 atoms, 5×5×5 k-mesh, further k-points of its own for the field's response): 39 s on 16 vCPUs (AMD EPYC).", "pydefect, finite-size charge corrections, 24 runs: 2 to 3 s each on 4 vCPUs (AMD EPYC), summing to 49 s.", "Its runs, timed or not, include those on the perfect crystal, and the semilocal search for the defect's structures."]}}